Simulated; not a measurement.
{"formula": "Ra3Os2O9", "space_group": "R-3m", "property": "band gap", "method": {"name": "HSE06, without phonons or spin–orbit coupling", "program": "dft", "known_error": "In our one test on a magnet of a 4d or 5d metal HSE06's gap was about 2 eV wider than the measured one, and in 44 magnetic insulators of 3d metals it missed by 0.7 eV on average."}, "notes": ["Whether the gap is direct is judged in the zone of the magnetic cell, which is twice as large as the crystal's primitive cell and folds its bands.", "HSE06 with spin–orbit coupling isn't set up here for magnets.", "Spin–orbit coupling, which is left out, may change this gap.", "An atomic sphere holds only a third to three quarters of a 4d or 5d ion's spin.", "The remaining notes are on the crystal's structure and ground state.", "Nearly all the compounds of Ra from which the hull is built are copies of like elements' compounds, so a missing competing phase is likelier than usual.", "The ground state's band edges weren't searched for again with spin–orbit coupling, so its gap with that may be too wide. The ground state's two gaps alone don't show whether spin–orbit coupling has inverted the bands.", "The magnetic orders were compared without spin–orbit coupling, which is strong on Os, and can change which is lowest.", "r²SCAN can choose the wrong magnetic order, or give one to a crystal that really has none."], "caution": "Some of these results are doubtful; see the notes after them.", "structure": {"cell": {"a": 5.805, "c": 21.25}, "sites": [["Ra", "3a", 0, 0, 0], ["Ra", "6c", 0, 0, 0.2122], ["Os", "6c", 0, 0, 0.3894], ["O", "9e", 0.5, 0, 0], ["O", "18h", 0.1547, 0.8453, 0.5643]], "relaxed_in": "r²SCAN", "starting_structure": "a guess, made by putting other elements into another crystal's structure, with its cell estimated from like compounds, by learned potentials and a fit to DFT's volumes"}, "values": {"band_gap_eV": 1.08, "gap_type": "indirect, but nearly direct", "least_direct_gap_eV": 1.09, "band_gap_with_spin_orbit_eV": null, "sizes_of_the_largest_moments_within_atomic_spheres_μB": {"Os": 0.74, "O": 0.19}}, "ground_state": {"method": "r²SCAN", "program": "dft", "energy_above_hull_meV_per_atom": 0, "band_gap_eV": 0.06, "band_gap_with_spin_orbit_eV": 0.05, "magnetic_order": "antiferromagnetic"}, "notes_on_the_results": {"notes": ["HSE06's state is the lower of two that were found with the d or f orbitals filled differently, by 11 meV per atom.", "HSE06 can hold up moments and open a false gap in a compound of a 4d or 5d metal that is really a metal, as many ruthenates and molybdates are.", "The remaining notes are on the crystal's structure and ground state.", "In its magnetic order, a distortion strains the crystal by up to 1.4% and shifts atoms by up to 0.04 Å, which is averaged out in the structure that is given."]}, "run_times": {"this_property": ["HSE06 single point with band energies, 3 runs (28 atoms, 15 k-points, spin-polarised): from 57 s (bands at 3 k-points) to 2.1 min (bands at 7 k-points) on 32 vCPUs (Intel Xeon), summing to 4.9 min.", "PBEsol+U single point, 6 runs (28 atoms, 9 k-points, spin-polarised): 21 to 45 s each on 4 vCPUs, summing to 3.2 min.", "PBEsol+U search for the lowest filling of the orbitals (28 atoms, 9 k-points, spin-polarised, light settings): 4.3 min on 4 vCPUs (AMD EPYC).", "Together these used 3.1 vCPU-hours."]}}